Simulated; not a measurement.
{"material": "amorphous GeSiO₄ on 4H-SiC", "family": "amorphous insulators on GaN and silicon carbide", "design": {"channel": "4H-SiC", "host": "Ge", "guest": "Si", "share": 0.5, "nitrogen": 0}, "what": "one periodic stack of amorphous GeSiO₄ and 4H-SiC(0001), with two interfaces", "formula": "C120Ge18H24O84Si138", "method": "Quenched from the melt with the learned potential PET-MAD, and partly relaxed in r²SCAN with the channel's inner planes held. The barriers use this stack's line-up, HSE06 edges for the channel, and dielectric-dependent PBE0 edges for the vibrating glass. The channel is two mirrored halves, whose backs are capped with hydrogen and face each other across a gap.", "check_against_measurements": {"summary": "Barriers for holes were compared with 18 photoemission values from three groups, mostly of simple oxides on GaN. A change of insulator within one group's values was 0.63 eV off, against 1.03 eV for predicting no change, but among the metal oxides alone it was hardly better than predicting no change. Barriers for electrons failed the same check (1.6 eV off, no better than no change), and oxynitrides, the interface's own dipole and the other properties are unchecked.", "properties": {"barrier for holes": {"bar": "missed, with an error in a change of 0.63 eV, where 0.5 was allowed and predicting no change gives 1.03", "least_change_taken_as_resolved": "0.65 eV"}}, "failed": {"barrier for electrons": "an error in a change of 1.63 eV, against a bar of 0.50 and 1.60 for predicting no change"}}, "known_limit": "Against 12 measured cases on GaN and SiC, ten of this method's conduction edges were within about 0.8 eV, as often high as low. MgO's was about 3 eV too low, and that of an oxide of Al and Ti 1.5 eV too high. So a change in the barrier for electrons between insulators was no better than predicting none.", "caveats": ["By our own rule, a cell is partly crystallised if its cations' strongest Bragg peak is over half a perfect crystal's. Glassy ones have 0.15 to 0.4 of it, and some lie between.", "The hybrid's gaps of these glasses can miss those of real films by about 2 eV either way. Silica's is 9.9 eV against a measured 8.9 (Afanas'ev and Stesmans, 2000), and MgO's barriers on GaN are 2.3 eV for holes and 0.1 for electrons, against a measured 1.2 and 2.8 (Supardan and colleagues, 2019)."], "against_photoemission": "This very pair wasn't compared. In the check's SiO₂ on 4H-SiC, the insulator's conduction edge over the channel's valence edge is 0.13 eV above one group's measured value, and the barrier for holes is 0.88 eV above one group's measured value. This design may miss by another amount.", "quench_ps": 14.1, "partly_crystallised": false, "strongest_bragg_peak_of_the_cations": 0.245, "barriers_ev": {"electrons": 1.616, "holes": 3.462}, "r2scan_gap_at_one_k_point_ev": 2.759, "largest_force_left_ev_angstrom": 0.054, "structure_from_learned_potential": {"lattice_angstrom": [[9.228, 5.328, 0.0], [-9.228, 5.328, 0.0], [0.0, 0.0, 46.973]], "sites_fractional": [["Si", 0.0004, 0.4991, 0.5829], ["Si", 0.1649, 0.8378, 0.5833], ["Si", 0.9984, 0.0001, 0.5825], ["Si", 0.1644, 0.3362, 0.582], ["Si", 0.333, 0.6717, 0.5837], ["Si", 0.3317, 0.1764, 0.5843], ["Si", 0.5002, 0.5057, 0.5827], ["Si", 0.667, 0.8345, 0.5839], ["Si", 0.5017, 0.0089, 0.5846], ["Si", 0.6686, 0.3449, 0.5873], ["Si", 0.8386, 0.6732, 0.5819], ["Si", 0.8339, 0.1705, 0.5821], ["C", 0.1659, 0.6702, 0.5706], ["C", 0.3331, 0.0061, 0.5715], ["C", 0.1644, 0.1689, 0.5698], ["C", 0.3326, 0.5041, 0.57], ["C", 0.5012, 0.8392, 0.5711], ["C", 0.5017, 0.3382, 0.571], ["C", 0.6688, 0.6701, 0.5696], ["C", 0.8316, 0.0013, 0.5703], ["C", 0.6674, 0.1756, 0.5715], ["C", 0.8342, 0.503, 0.571], ["C", 0.0018, 0.8374, 0.5681], ["C", 0.9996, 0.3354, 0.568], ["Si", 0.1664, 0.6671, 0.53], ["Si", 0.3333, 0.0013, 0.5304], ["Si", 0.1662, 0.1668, 0.5297], ["Si", 0.3331, 0.5008, 0.5298], ["Si", 0.5003, 0.8346, 0.5303], ["Si", 0.5009, 0.3339, 0.5304], ["Si", 0.6671, 0.6674, 0.5296], ["Si", 0.8328, 0.9999, 0.5299], ["Si", 0.6666, 0.169, 0.5305], ["Si", 0.8328, 0.4996, 0.5302], ["Si", 0.0004, 0.8339, 0.529], ["Si", 0.9999, 0.3336, 0.529], ["C", 0.1667, 0.5, 0.5165], ["C", 0.3333, 0.8333, 0.5165], ["C", 0.1667, 1.0, 0.5165], ["C", 0.3333, 0.3333, 0.5165], ["C", 0.5, 0.6667, 0.5165], ["C", 0.5, 0.1667, 0.5165], ["C", 0.6667, 0.5, 0.5165], ["C", 0.8333, 0.8333, 0.5165], ["C", 0.6667, 1.0, 0.5165], ["C", 0.8333, 0.3333, 0.5165], ["C", 0.0, 0.6667, 0.5165], ["C", 0.0, 0.1667, 0.5165], ["Si", 0.1667, 0.5, 0.4762], ["Si", 0.3333, 0.8333, 0.4762], ["Si", 0.1667, 1.0, 0.4762], ["Si", 0.3333, 0.3333, 0.4762], ["Si", 0.5, 0.6667, 0.4762], ["Si", 0.5, 0.1667, 0.4762], ["Si", 0.6667, 0.5, 0.4762], ["Si", 0.8333, 0.8333, 0.4762], ["Si", 0.6667, 1.0, 0.4762], ["Si", 0.8333, 0.3333, 0.4762], ["Si", 0.0, 0.6667, 0.4762], ["Si", 0.0, 0.1667, 0.4762], ["C", 0.1667, 0.6667, 0.4628], ["C", 0.3333, 0.0, 0.4628], ["C", 0.1667, 0.1667, 0.4628], ["C", 0.3333, 0.5, 0.4628], ["C", 0.5, 0.8333, 0.4628], ["C", 0.5, 0.3333, 0.4628], ["C", 0.6667, 0.6667, 0.4628], ["C", 0.8333, 0.0, 0.4628], ["C", 0.6667, 0.1667, 0.4628], ["C", 0.8333, 0.5, 0.4628], ["C", 0.0, 0.8333, 0.4628], ["C", 0.0, 0.3333, 0.4628], ["Si", 0.1667, 0.6667, 0.4226], ["Si", 0.3333, 0.0, 0.4226], ["Si", 0.1667, 0.1667, 0.4226], ["Si", 0.3333, 0.5, 0.4226], ["Si", 0.5, 0.8333, 0.4226], ["Si", 0.5, 0.3333, 0.4226], ["Si", 0.6667, 0.6667, 0.4226], ["Si", 0.8333, 0.0, 0.4226], ["Si", 0.6667, 0.1667, 0.4226], ["Si", 0.8333, 0.5, 0.4226], ["Si", 0.0, 0.8333, 0.4226], ["Si", 0.0, 0.3333, 0.4226], ["C", 1.0, 0.5, 0.4093], ["C", 0.1667, 0.8333, 0.4093], ["C", 0.0, 0.0, 0.4093], ["C", 0.1667, 0.3333, 0.4093], ["C", 0.3333, 0.6667, 0.4093], ["C", 0.3333, 0.1667, 0.4093], ["C", 0.5, 0.5, 0.4093], ["C", 0.6667, 0.8333, 0.4093], ["C", 0.5, 1.0, 0.4093], ["C", 0.6667, 0.3333, 0.4093], ["C", 0.8333, 0.6667, 0.4093], ["C", 0.8333, 0.1667, 0.4093], ["Si", 1.0, 0.5, 0.369], ["Si", 0.1667, 0.8333, 0.369], ["Si", 0.0, 0.0, 0.369], ["Si", 0.1667, 0.3333, 0.369], ["Si", 0.3333, 0.6667, 0.369], ["Si", 0.3333, 0.1667, 0.369], ["Si", 0.5, 0.5, 0.369], ["Si", 0.6667, 0.8333, 0.369], ["Si", 0.5, 1.0, 0.369], ["Si", 0.6667, 0.3333, 0.369], ["Si", 0.8333, 0.6667, 0.369], ["Si", 0.8333, 0.1667, 0.369], ["C", 0.1667, 0.6667, 0.3556], ["C", 0.3333, 0.0, 0.3556], ["C", 0.1667, 0.1667, 0.3556], ["C", 0.3333, 0.5, 0.3556], ["C", 0.5, 0.8333, 0.3556], ["C", 0.5, 0.3333, 0.3556], ["C", 0.6667, 0.6667, 0.3556], ["C", 0.8333, 0.0, 0.3556], ["C", 0.6667, 0.1667, 0.3556], ["C", 0.8333, 0.5, 0.3556], ["C", 0.0, 0.8333, 0.3556], ["C", 0.0, 0.3333, 0.3556], ["H", 0.1667, 0.6667, 0.3328], ["H", 0.3333, 0.0, 0.3328], ["H", 0.1667, 0.1667, 0.3328], ["H", 0.3333, 0.5, 0.3328], ["H", 0.5, 0.8333, 0.3328], ["H", 0.5, 0.3333, 0.3328], ["H", 0.6667, 0.6667, 0.3328], ["H", 0.8333, 0.0, 0.3328], ["H", 0.6667, 0.1667, 0.3328], ["H", 0.8333, 0.5, 0.3328], ["H", 0.0, 0.8333, 0.3328], ["H", 0.0, 0.3333, 0.3328], ["Si", 0.9981, 0.4952, 0.9996], ["Si", 0.1634, 0.8373, 0.9983], ["Si", 0.0007, 0.0004, 0.0005], ["Si", 0.159, 0.328, 0.0003], ["Si", 0.3348, 0.6721, 0.9969], ["Si", 0.3392, 0.1718, 0.0001], ["Si", 0.5004, 0.5034, 0.0019], ["Si", 0.6682, 0.8362, 0.0006], ["Si", 0.503, 0.0017, 0.9993], ["Si", 0.6674, 0.3387, 0.0], ["Si", 0.835, 0.6691, 0.0022], ["Si", 0.8304, 0.1647, 0.0012], ["C", 0.1659, 0.6687, 0.0107], ["C", 0.3344, 0.0006, 0.0119], ["C", 0.1691, 0.1673, 0.0131], ["C", 0.3294, 0.5013, 0.0115], ["C", 0.4992, 0.8337, 0.0131], ["C", 0.5018, 0.3369, 0.0143], ["C", 0.6677, 0.6702, 0.0144], ["C", 0.835, 0.001, 0.0141], ["C", 0.6655, 0.1701, 0.0132], ["C", 0.8353, 0.5011, 0.0137], ["C", 0.0007, 0.835, 0.0141], ["C", 0.9966, 0.3312, 0.0144], ["Si", 0.1668, 0.6674, 0.0525], ["Si", 0.3336, 0.9997, 0.053], ["Si", 0.1672, 0.1669, 0.0535], ["Si", 0.3323, 0.5007, 0.053], ["Si", 0.4992, 0.8329, 0.0533], ["Si", 0.5003, 0.3336, 0.054], ["Si", 0.667, 0.6677, 0.0541], ["Si", 0.8338, 0.0001, 0.0539], ["Si", 0.6662, 0.1674, 0.0535], ["Si", 0.8338, 0.4997, 0.0538], ["Si", 0.0004, 0.8337, 0.0539], ["Si", 0.9991, 0.3328, 0.054], ["C", 0.1667, 0.5, 0.0669], ["C", 0.3333, 0.8333, 0.0669], ["C", 0.1667, 1.0, 0.0669], ["C", 0.3333, 0.3333, 0.0669], ["C", 0.5, 0.6667, 0.0669], ["C", 0.5, 0.1667, 0.0669], ["C", 0.6667, 0.5, 0.0669], ["C", 0.8333, 0.8333, 0.0669], ["C", 0.6667, 1.0, 0.0669], ["C", 0.8333, 0.3333, 0.0669], ["C", 0.0, 0.6667, 0.0669], ["C", 0.0, 0.1667, 0.0669], ["Si", 0.1667, 0.5, 0.1072], ["Si", 0.3333, 0.8333, 0.1072], ["Si", 0.1667, 1.0, 0.1072], ["Si", 0.3333, 0.3333, 0.1072], ["Si", 0.5, 0.6667, 0.1072], ["Si", 0.5, 0.1667, 0.1072], ["Si", 0.6667, 0.5, 0.1072], ["Si", 0.8333, 0.8333, 0.1072], ["Si", 0.6667, 1.0, 0.1072], ["Si", 0.8333, 0.3333, 0.1072], ["Si", 0.0, 0.6667, 0.1072], ["Si", 0.0, 0.1667, 0.1072], ["C", 0.1667, 0.6667, 0.1206], ["C", 0.3333, 0.0, 0.1206], ["C", 0.1667, 0.1667, 0.1206], ["C", 0.3333, 0.5, 0.1206], ["C", 0.5, 0.8333, 0.1206], ["C", 0.5, 0.3333, 0.1206], ["C", 0.6667, 0.6667, 0.1206], ["C", 0.8333, 0.0, 0.1206], ["C", 0.6667, 0.1667, 0.1206], ["C", 0.8333, 0.5, 0.1206], ["C", 0.0, 0.8333, 0.1206], ["C", 0.0, 0.3333, 0.1206], ["Si", 0.1667, 0.6667, 0.1608], ["Si", 0.3333, 0.0, 0.1608], ["Si", 0.1667, 0.1667, 0.1608], ["Si", 0.3333, 0.5, 0.1608], ["Si", 0.5, 0.8333, 0.1608], ["Si", 0.5, 0.3333, 0.1608], ["Si", 0.6667, 0.6667, 0.1608], ["Si", 0.8333, 0.0, 0.1608], ["Si", 0.6667, 0.1667, 0.1608], ["Si", 0.8333, 0.5, 0.1608], ["Si", 0.0, 0.8333, 0.1608], ["Si", 0.0, 0.3333, 0.1608], ["C", 1.0, 0.5, 0.1741], ["C", 0.1667, 0.8333, 0.1741], ["C", 0.0, 0.0, 0.1741], ["C", 0.1667, 0.3333, 0.1741], ["C", 0.3333, 0.6667, 0.1741], ["C", 0.3333, 0.1667, 0.1741], ["C", 0.5, 0.5, 0.1741], ["C", 0.6667, 0.8333, 0.1741], ["C", 0.5, 1.0, 0.1741], ["C", 0.6667, 0.3333, 0.1741], ["C", 0.8333, 0.6667, 0.1741], ["C", 0.8333, 0.1667, 0.1741], ["Si", 1.0, 0.5, 0.2144], ["Si", 0.1667, 0.8333, 0.2144], ["Si", 0.0, 0.0, 0.2144], ["Si", 0.1667, 0.3333, 0.2144], ["Si", 0.3333, 0.6667, 0.2144], ["Si", 0.3333, 0.1667, 0.2144], ["Si", 0.5, 0.5, 0.2144], ["Si", 0.6667, 0.8333, 0.2144], ["Si", 0.5, 1.0, 0.2144], ["Si", 0.6667, 0.3333, 0.2144], ["Si", 0.8333, 0.6667, 0.2144], ["Si", 0.8333, 0.1667, 0.2144], ["C", 0.1667, 0.6667, 0.2278], ["C", 0.3333, 0.0, 0.2278], ["C", 0.1667, 0.1667, 0.2278], ["C", 0.3333, 0.5, 0.2278], ["C", 0.5, 0.8333, 0.2278], ["C", 0.5, 0.3333, 0.2278], ["C", 0.6667, 0.6667, 0.2278], ["C", 0.8333, 0.0, 0.2278], ["C", 0.6667, 0.1667, 0.2278], ["C", 0.8333, 0.5, 0.2278], ["C", 0.0, 0.8333, 0.2278], ["C", 0.0, 0.3333, 0.2278], ["H", 0.1667, 0.6667, 0.2506], ["H", 0.3333, 0.0, 0.2506], ["H", 0.1667, 0.1667, 0.2506], ["H", 0.3333, 0.5, 0.2506], ["H", 0.5, 0.8333, 0.2506], ["H", 0.5, 0.3333, 0.2506], ["H", 0.6667, 0.6667, 0.2506], ["H", 0.8333, 0.0, 0.2506], ["H", 0.6667, 0.1667, 0.2506], ["H", 0.8333, 0.5, 0.2506], ["H", 0.0, 0.8333, 0.2506], ["H", 0.0, 0.3333, 0.2506], ["O", 0.4727, 0.6744, 0.7612], ["Ge", 0.4713, 0.0295, 0.6548], ["O", 0.6978, 0.6208, 0.6606], ["Ge", 0.1307, 0.66, 0.8777], ["O", 0.3047, 0.0036, 0.7615], ["O", 0.3838, 0.2474, 0.7225], ["O", 0.7652, 0.8318, 0.8833], ["O", 0.2665, 0.7466, 0.8517], ["O", 0.897, 0.5216, 0.6636], ["O", 0.6449, 0.5472, 0.9172], ["O", 0.9997, 0.4706, 0.6173], ["O", 0.951, 0.8201, 0.9215], ["O", 0.0938, 0.2543, 0.714], ["O", 0.1095, 0.2228, 0.8235], ["Si", 0.8766, 0.376, 0.7379], ["O", 0.8428, 0.1514, 0.872], ["O", 0.1604, 0.2366, 0.7657], ["Si", 0.3024, 0.2068, 0.6521], ["O", 0.5, 0.5154, 0.6171], ["Ge", 0.3143, 0.0639, 0.7271], ["O", 0.29, 0.491, 0.7978], ["O", 0.6647, 0.017, 0.7245], ["O", 0.0286, 0.4644, 0.8757], ["O", 0.0186, 0.9746, 0.8607], ["O", 0.8118, 0.143, 0.9664], ["Si", 0.0256, 0.2039, 0.7459], ["Ge", 0.7167, 0.9702, 0.8831], ["O", 0.4545, 0.9949, 0.8231], ["O", 0.4815, 0.4593, 0.8741], ["Si", 0.3393, 0.6949, 0.6526], ["O", 0.8545, 0.185, 0.6166], ["O", 0.6718, 0.8575, 0.9659], ["Ge", 0.0253, 0.1759, 0.6813], ["O", 0.5188, 0.5153, 0.9675], ["O", 0.4736, 0.6775, 0.6637], ["O", 0.8671, 0.0092, 0.6855], ["Si", 0.6728, 0.9997, 0.9517], ["O", 0.3552, 0.3683, 0.9236], ["O", 0.4482, 0.6427, 0.9122], ["Ge", 0.0478, 0.5603, 0.6842], ["O", 0.6709, 0.9914, 0.9181], ["O", 0.9002, 0.73, 0.7179], ["O", 0.446, 0.0359, 0.7121], ["O", 0.0055, 0.9933, 0.9658], ["O", 0.483, 0.2203, 0.9051], ["O", 0.1905, 0.5654, 0.6655], ["Si", 0.3694, 0.6619, 0.7883], ["Ge", 0.3801, 0.1149, 0.8232], ["Ge", 0.1977, 0.8556, 0.7838], ["O", 0.6692, 0.7738, 0.7187], ["O", 0.8626, 0.6913, 0.6167], ["Ge", 0.4753, 0.2915, 0.8712], ["O", 0.4633, 0.7566, 0.8157], ["O", 0.7015, 0.6346, 0.7618], ["O", 0.9137, 0.029, 0.7456], ["O", 0.1193, 0.3031, 0.9663], ["O", 0.9938, 0.9739, 0.617], ["O", 0.9936, 0.7084, 0.874], ["Ge", 0.3502, 0.2053, 0.9295], ["O", 0.8298, 0.6643, 0.9672], ["Si", 0.9981, 0.3254, 0.6297], ["O", 0.53, 0.0033, 0.9645], ["Si", 0.6192, 0.1199, 0.7085], ["Si", 0.041, 0.8229, 0.6977], ["O", 0.1881, 0.0498, 0.9218], ["Si", 0.9998, 0.8368, 0.6313], ["O", 0.937, 0.2788, 0.9203], ["O", 0.1436, 0.9817, 0.7111], ["O", 0.1184, 0.2709, 0.8817], ["O", 0.3271, 0.2072, 0.618], ["O", 0.3604, 0.101, 0.6631], ["O", 0.6358, 0.1218, 0.6735], ["Si", 0.3109, 0.6457, 0.9277], ["Ge", 0.1263, 0.1577, 0.856], ["O", 0.6693, 0.362, 0.9648], ["Si", 0.4342, 0.8513, 0.8394], ["Ge", 0.8731, 0.6616, 0.753], ["Si", 0.0478, 0.3736, 0.9454], ["O", 0.1341, 0.1386, 0.66], ["O", 0.5011, 0.5117, 0.7194], ["Ge", 0.9345, 0.8322, 0.8846], ["O", 0.3325, 0.678, 0.6181], ["O", 0.5492, 0.2474, 0.8433], ["Ge", 0.2466, 0.3088, 0.7976], ["O", 0.129, 0.7367, 0.6975], ["O", 0.3815, 0.2621, 0.8028], ["O", 0.9934, 0.4653, 0.965], ["O", 0.145, 0.3338, 0.6168], ["O", 0.9958, 0.8357, 0.6652], ["O", 0.2566, 0.7243, 0.7814], ["O", 0.3655, 0.8486, 0.663], ["Si", 0.4809, 0.5108, 0.907], ["O", 0.5106, 0.0294, 0.6189], ["O", 0.7178, 0.2743, 0.724], ["Si", 0.5824, 0.6464, 0.7413], ["Si", 0.4729, 0.3764, 0.6998], ["O", 0.2431, 0.7279, 0.9091], ["Ge", 0.5901, 0.6638, 0.6402], ["Si", 0.0737, 0.9255, 0.9436], ["O", 0.6684, 0.8221, 0.6189], ["Si", 0.981, 0.2983, 0.8864], ["O", 0.9986, 0.4518, 0.7136], ["O", 0.8655, 0.4951, 0.7571], ["O", 0.2958, 0.1615, 0.8578], ["O", 0.0136, 0.7782, 0.7752], ["O", 0.2062, 0.9594, 0.8141], ["O", 0.3608, 0.1813, 0.9658], ["Ge", 0.6735, 0.5213, 0.9523], ["O", 0.6141, 0.3737, 0.6861], ["O", 0.5549, 0.8993, 0.8646], ["O", 0.1836, 0.4822, 0.9266], ["O", 0.3807, 0.3574, 0.6704], ["Ge", 0.783, 0.9552, 0.7188], ["O", 0.9862, 0.2977, 0.6634], ["O", 0.6708, 0.368, 0.6227], ["O", 0.3423, 0.6893, 0.9617], ["Ge", 0.7184, 0.4677, 0.656], ["O", 0.9365, 0.2849, 0.7556], ["O", 0.1452, 0.8399, 0.6183], ["O", 0.1481, 0.8525, 0.9635]]}, "structure_after_r2scan": {"lattice_angstrom": [[9.228, 5.328, 0.0], [-9.228, 5.328, 0.0], [0.0, 0.0, 46.973]], "sites_fractional": [["Si", 0.0001, 0.4946, 0.5831], ["Si", 0.1653, 0.8341, 0.583], ["Si", 0.9982, 0.9958, 0.5828], ["Si", 0.1645, 0.3321, 0.5821], ["Si", 0.3329, 0.6674, 0.5835], ["Si", 0.3321, 0.1716, 0.5843], ["Si", 0.4996, 0.5012, 0.5826], ["Si", 0.6665, 0.8299, 0.5841], ["Si", 0.5014, 0.0041, 0.5845], ["Si", 0.6685, 0.3403, 0.5868], ["Si", 0.8385, 0.669, 0.5819], ["Si", 0.8335, 0.1662, 0.582], ["C", 0.1657, 0.6664, 0.5708], ["C", 0.3335, 0.0027, 0.5714], ["C", 0.1648, 0.1652, 0.5701], ["C", 0.3325, 0.5005, 0.5699], ["C", 0.5009, 0.8354, 0.5711], ["C", 0.5013, 0.3344, 0.571], ["C", 0.6686, 0.6662, 0.5698], ["C", 0.8314, 0.9976, 0.5705], ["C", 0.6671, 0.1713, 0.5715], ["C", 0.8344, 0.4994, 0.5709], ["C", 0.0016, 0.8339, 0.5681], ["C", 0.9995, 0.3317, 0.568], ["Si", 0.1662, 0.6664, 0.5301], ["Si", 0.3333, 0.0006, 0.5304], ["Si", 0.1661, 0.166, 0.5299], ["Si", 0.3329, 0.5, 0.5298], ["Si", 0.5004, 0.8339, 0.5304], ["Si", 0.5007, 0.3332, 0.5304], ["Si", 0.6671, 0.6667, 0.5297], ["Si", 0.8328, 0.9991, 0.53], ["Si", 0.6666, 0.1682, 0.5305], ["Si", 0.833, 0.499, 0.5302], ["Si", 0.0004, 0.8334, 0.529], ["Si", 0.9999, 0.3331, 0.529], ["C", 0.1667, 0.5, 0.5165], ["C", 0.3333, 0.8333, 0.5165], ["C", 0.1667, 1.0, 0.5165], ["C", 0.3333, 0.3333, 0.5165], ["C", 0.5, 0.6667, 0.5165], ["C", 0.5, 0.1667, 0.5165], ["C", 0.6667, 0.5, 0.5165], ["C", 0.8333, 0.8333, 0.5165], ["C", 0.6667, 1.0, 0.5165], ["C", 0.8333, 0.3333, 0.5165], ["C", 0.0, 0.6667, 0.5165], ["C", 0.0, 0.1667, 0.5165], ["Si", 0.1667, 0.5, 0.4762], ["Si", 0.3333, 0.8333, 0.4762], ["Si", 0.1667, 1.0, 0.4762], ["Si", 0.3333, 0.3333, 0.4762], ["Si", 0.5, 0.6667, 0.4762], ["Si", 0.5, 0.1667, 0.4762], ["Si", 0.6667, 0.5, 0.4762], ["Si", 0.8333, 0.8333, 0.4762], ["Si", 0.6667, 1.0, 0.4762], ["Si", 0.8333, 0.3333, 0.4762], ["Si", 0.0, 0.6667, 0.4762], ["Si", 0.0, 0.1667, 0.4762], ["C", 0.1667, 0.6667, 0.4628], ["C", 0.3333, 0.0, 0.4628], ["C", 0.1667, 0.1667, 0.4628], ["C", 0.3333, 0.5, 0.4628], ["C", 0.5, 0.8333, 0.4628], ["C", 0.5, 0.3333, 0.4628], ["C", 0.6667, 0.6667, 0.4628], ["C", 0.8333, 0.0, 0.4628], ["C", 0.6667, 0.1667, 0.4628], ["C", 0.8333, 0.5, 0.4628], ["C", 0.0, 0.8333, 0.4628], ["C", 0.0, 0.3333, 0.4628], ["Si", 0.1667, 0.6667, 0.4226], ["Si", 0.3333, 0.0, 0.4226], ["Si", 0.1667, 0.1667, 0.4226], ["Si", 0.3333, 0.5, 0.4226], ["Si", 0.5, 0.8333, 0.4226], ["Si", 0.5, 0.3333, 0.4226], ["Si", 0.6667, 0.6667, 0.4226], ["Si", 0.8333, 0.0, 0.4226], ["Si", 0.6667, 0.1667, 0.4226], ["Si", 0.8333, 0.5, 0.4226], ["Si", 0.0, 0.8333, 0.4226], ["Si", 0.0, 0.3333, 0.4226], ["C", 1.0, 0.5, 0.4093], ["C", 0.1667, 0.8333, 0.4093], ["C", 0.0, 0.0, 0.4093], ["C", 0.1667, 0.3333, 0.4093], ["C", 0.3333, 0.6667, 0.4093], ["C", 0.3333, 0.1667, 0.4093], ["C", 0.5, 0.5, 0.4093], ["C", 0.6667, 0.8333, 0.4093], ["C", 0.5, 1.0, 0.4093], ["C", 0.6667, 0.3333, 0.4093], ["C", 0.8333, 0.6667, 0.4093], ["C", 0.8333, 0.1667, 0.4093], ["Si", 1.0, 0.5, 0.369], ["Si", 0.1667, 0.8333, 0.369], ["Si", 0.0, 0.0, 0.369], ["Si", 0.1667, 0.3333, 0.369], ["Si", 0.3333, 0.6667, 0.369], ["Si", 0.3333, 0.1667, 0.369], ["Si", 0.5, 0.5, 0.369], ["Si", 0.6667, 0.8333, 0.369], ["Si", 0.5, 1.0, 0.369], ["Si", 0.6667, 0.3333, 0.369], ["Si", 0.8333, 0.6667, 0.369], ["Si", 0.8333, 0.1667, 0.369], ["C", 0.1667, 0.6667, 0.3556], ["C", 0.3333, 0.0, 0.3556], ["C", 0.1667, 0.1667, 0.3556], ["C", 0.3333, 0.5, 0.3556], ["C", 0.5, 0.8333, 0.3556], ["C", 0.5, 0.3333, 0.3556], ["C", 0.6667, 0.6667, 0.3556], ["C", 0.8333, 0.0, 0.3556], ["C", 0.6667, 0.1667, 0.3556], ["C", 0.8333, 0.5, 0.3556], ["C", 0.0, 0.8333, 0.3556], ["C", 0.0, 0.3333, 0.3556], ["H", 0.1667, 0.6667, 0.3328], ["H", 0.3333, 0.0, 0.3328], ["H", 0.1667, 0.1667, 0.3328], ["H", 0.3333, 0.5, 0.3328], ["H", 0.5, 0.8333, 0.3328], ["H", 0.5, 0.3333, 0.3328], ["H", 0.6667, 0.6667, 0.3328], ["H", 0.8333, 0.0, 0.3328], ["H", 0.6667, 0.1667, 0.3328], ["H", 0.8333, 0.5, 0.3328], ["H", 0.0, 0.8333, 0.3328], ["H", 0.0, 0.3333, 0.3328], ["Si", 0.9976, 0.4932, 0.9994], ["Si", 0.163, 0.8347, 0.9986], ["Si", 1.0, 0.998, 0.0003], ["Si", 0.1585, 0.3262, 0.0003], ["Si", 0.334, 0.6691, 0.997], ["Si", 0.3382, 0.1691, 0.0002], ["Si", 0.4995, 0.5011, 0.0017], ["Si", 0.6673, 0.8337, 0.0007], ["Si", 0.5021, 0.9993, 0.9992], ["Si", 0.6667, 0.3365, 0.9999], ["Si", 0.8341, 0.667, 0.002], ["Si", 0.8296, 0.1623, 0.0011], ["C", 0.1655, 0.6664, 0.0107], ["C", 0.3338, 0.9984, 0.012], ["C", 0.1683, 0.1653, 0.0129], ["C", 0.3288, 0.499, 0.0115], ["C", 0.4982, 0.8313, 0.013], ["C", 0.5007, 0.3347, 0.0142], ["C", 0.6669, 0.6681, 0.0143], ["C", 0.8347, 0.9991, 0.014], ["C", 0.6649, 0.1682, 0.0131], ["C", 0.8352, 0.4994, 0.0135], ["C", 0.9999, 0.833, 0.014], ["C", 0.996, 0.3294, 0.0143], ["Si", 0.1666, 0.6668, 0.0525], ["Si", 0.3335, 0.9993, 0.053], ["Si", 0.167, 0.1664, 0.0534], ["Si", 0.3322, 0.5001, 0.0529], ["Si", 0.499, 0.8324, 0.0532], ["Si", 0.5002, 0.3333, 0.0539], ["Si", 0.6668, 0.6675, 0.0541], ["Si", 0.8339, 0.9997, 0.0538], ["Si", 0.6661, 0.1673, 0.0534], ["Si", 0.8339, 0.4994, 0.0536], ["Si", 0.0001, 0.8332, 0.0539], ["Si", 0.9988, 0.3324, 0.0539], ["C", 0.1667, 0.5, 0.0669], ["C", 0.3333, 0.8333, 0.0669], ["C", 0.1667, 1.0, 0.0669], ["C", 0.3333, 0.3333, 0.0669], ["C", 0.5, 0.6667, 0.0669], ["C", 0.5, 0.1667, 0.0669], ["C", 0.6667, 0.5, 0.0669], ["C", 0.8333, 0.8333, 0.0669], ["C", 0.6667, 1.0, 0.0669], ["C", 0.8333, 0.3333, 0.0669], ["C", 0.0, 0.6667, 0.0669], ["C", 0.0, 0.1667, 0.0669], ["Si", 0.1667, 0.5, 0.1072], ["Si", 0.3333, 0.8333, 0.1072], ["Si", 0.1667, 1.0, 0.1072], ["Si", 0.3333, 0.3333, 0.1072], ["Si", 0.5, 0.6667, 0.1072], ["Si", 0.5, 0.1667, 0.1072], ["Si", 0.6667, 0.5, 0.1072], ["Si", 0.8333, 0.8333, 0.1072], ["Si", 0.6667, 1.0, 0.1072], ["Si", 0.8333, 0.3333, 0.1072], ["Si", 0.0, 0.6667, 0.1072], ["Si", 0.0, 0.1667, 0.1072], ["C", 0.1667, 0.6667, 0.1206], ["C", 0.3333, 0.0, 0.1206], ["C", 0.1667, 0.1667, 0.1206], ["C", 0.3333, 0.5, 0.1206], ["C", 0.5, 0.8333, 0.1206], ["C", 0.5, 0.3333, 0.1206], ["C", 0.6667, 0.6667, 0.1206], ["C", 0.8333, 0.0, 0.1206], ["C", 0.6667, 0.1667, 0.1206], ["C", 0.8333, 0.5, 0.1206], ["C", 0.0, 0.8333, 0.1206], ["C", 0.0, 0.3333, 0.1206], ["Si", 0.1667, 0.6667, 0.1608], ["Si", 0.3333, 0.0, 0.1608], ["Si", 0.1667, 0.1667, 0.1608], ["Si", 0.3333, 0.5, 0.1608], ["Si", 0.5, 0.8333, 0.1608], ["Si", 0.5, 0.3333, 0.1608], ["Si", 0.6667, 0.6667, 0.1608], ["Si", 0.8333, 0.0, 0.1608], ["Si", 0.6667, 0.1667, 0.1608], ["Si", 0.8333, 0.5, 0.1608], ["Si", 0.0, 0.8333, 0.1608], ["Si", 0.0, 0.3333, 0.1608], ["C", 1.0, 0.5, 0.1741], ["C", 0.1667, 0.8333, 0.1741], ["C", 0.0, 0.0, 0.1741], ["C", 0.1667, 0.3333, 0.1741], ["C", 0.3333, 0.6667, 0.1741], ["C", 0.3333, 0.1667, 0.1741], ["C", 0.5, 0.5, 0.1741], ["C", 0.6667, 0.8333, 0.1741], ["C", 0.5, 1.0, 0.1741], ["C", 0.6667, 0.3333, 0.1741], ["C", 0.8333, 0.6667, 0.1741], ["C", 0.8333, 0.1667, 0.1741], ["Si", 1.0, 0.5, 0.2144], ["Si", 0.1667, 0.8333, 0.2144], ["Si", 0.0, 0.0, 0.2144], ["Si", 0.1667, 0.3333, 0.2144], ["Si", 0.3333, 0.6667, 0.2144], ["Si", 0.3333, 0.1667, 0.2144], ["Si", 0.5, 0.5, 0.2144], ["Si", 0.6667, 0.8333, 0.2144], ["Si", 0.5, 1.0, 0.2144], ["Si", 0.6667, 0.3333, 0.2144], ["Si", 0.8333, 0.6667, 0.2144], ["Si", 0.8333, 0.1667, 0.2144], ["C", 0.1667, 0.6667, 0.2278], ["C", 0.3333, 0.0, 0.2278], ["C", 0.1667, 0.1667, 0.2278], ["C", 0.3333, 0.5, 0.2278], ["C", 0.5, 0.8333, 0.2278], ["C", 0.5, 0.3333, 0.2278], ["C", 0.6667, 0.6667, 0.2278], ["C", 0.8333, 0.0, 0.2278], ["C", 0.6667, 0.1667, 0.2278], ["C", 0.8333, 0.5, 0.2278], ["C", 0.0, 0.8333, 0.2278], ["C", 0.0, 0.3333, 0.2278], ["H", 0.1667, 0.6667, 0.2506], ["H", 0.3333, 0.0, 0.2506], ["H", 0.1667, 0.1667, 0.2506], ["H", 0.3333, 0.5, 0.2506], ["H", 0.5, 0.8333, 0.2506], ["H", 0.5, 0.3333, 0.2506], ["H", 0.6667, 0.6667, 0.2506], ["H", 0.8333, 0.0, 0.2506], ["H", 0.6667, 0.1667, 0.2506], ["H", 0.8333, 0.5, 0.2506], ["H", 0.0, 0.8333, 0.2506], ["H", 0.0, 0.3333, 0.2506], ["O", 0.4742, 0.6543, 0.7627], ["Ge", 0.4705, 0.0147, 0.6547], ["O", 0.6975, 0.611, 0.6604], ["Ge", 0.1301, 0.6478, 0.8778], ["O", 0.306, 0.9846, 0.7617], ["O", 0.3918, 0.2283, 0.7226], ["O", 0.7647, 0.8208, 0.8849], ["O", 0.2659, 0.7307, 0.8517], ["O", 0.8952, 0.5078, 0.6641], ["O", 0.6435, 0.5387, 0.917], ["O", 0.9989, 0.4627, 0.6175], ["O", 0.9553, 0.8099, 0.9214], ["O", 0.0929, 0.233, 0.7138], ["O", 0.1075, 0.2044, 0.8234], ["Si", 0.8769, 0.3559, 0.7373], ["O", 0.8415, 0.1396, 0.8721], ["O", 0.163, 0.2225, 0.7655], ["Si", 0.3043, 0.194, 0.6524], ["O", 0.4989, 0.5069, 0.6172], ["Ge", 0.3181, 0.0446, 0.727], ["O", 0.2876, 0.4731, 0.7987], ["O", 0.6749, 0.0044, 0.725], ["O", 0.028, 0.4523, 0.875], ["O", 0.0116, 0.9588, 0.86], ["O", 0.8101, 0.1392, 0.9663], ["Si", 0.0263, 0.184, 0.7458], ["Ge", 0.7164, 0.9589, 0.8836], ["O", 0.4544, 0.9796, 0.8237], ["O", 0.4785, 0.4467, 0.874], ["Si", 0.3367, 0.6816, 0.6522], ["O", 0.8536, 0.1787, 0.6165], ["O", 0.6704, 0.8536, 0.9659], ["Ge", 0.0232, 0.1585, 0.6808], ["O", 0.5184, 0.5126, 0.9672], ["O", 0.4719, 0.6663, 0.6635], ["O", 0.8675, 0.9893, 0.6855], ["Si", 0.6711, 0.9951, 0.9518], ["O", 0.3542, 0.3599, 0.9235], ["O", 0.4461, 0.6332, 0.912], ["Ge", 0.0457, 0.5428, 0.6842], ["O", 0.6698, 0.9845, 0.9181], ["O", 0.9016, 0.7173, 0.7182], ["O", 0.4478, 0.0109, 0.713], ["O", 0.0046, 0.9879, 0.9655], ["O", 0.482, 0.2104, 0.9056], ["O", 0.1873, 0.5502, 0.6647], ["Si", 0.3694, 0.6441, 0.7892], ["Ge", 0.3788, 0.0983, 0.8239], ["Ge", 0.1988, 0.8383, 0.7841], ["O", 0.6661, 0.7548, 0.7194], ["O", 0.864, 0.6849, 0.6168], ["Ge", 0.4717, 0.2781, 0.8716], ["O", 0.463, 0.7395, 0.8165], ["O", 0.704, 0.6166, 0.762], ["O", 0.9183, 0.008, 0.7459], ["O", 0.1191, 0.3006, 0.9663], ["O", 0.992, 0.9661, 0.6173], ["O", 0.9942, 0.6976, 0.8738], ["Ge", 0.3494, 0.1974, 0.9299], ["O", 0.8284, 0.662, 0.967], ["Si", 0.9973, 0.3172, 0.6298], ["O", 0.5286, 0.9992, 0.9645], ["Si", 0.6208, 0.0992, 0.7085], ["Si", 0.0426, 0.8071, 0.6977], ["O", 0.1863, 0.0437, 0.9218], ["Si", 0.0009, 0.83, 0.6313], ["O", 0.9366, 0.2722, 0.9202], ["O", 0.1482, 0.9653, 0.711], ["O", 0.1157, 0.2566, 0.8819], ["O", 0.3289, 0.1959, 0.6185], ["O", 0.3651, 0.0911, 0.664], ["O", 0.6343, 0.1001, 0.6736], ["Si", 0.31, 0.638, 0.9278], ["Ge", 0.1232, 0.1423, 0.8563], ["O", 0.669, 0.3594, 0.9647], ["Si", 0.4339, 0.8355, 0.8398], ["Ge", 0.8749, 0.6434, 0.7528], ["Si", 0.0465, 0.3691, 0.9453], ["O", 0.1355, 0.1243, 0.66], ["O", 0.499, 0.4915, 0.7208], ["Ge", 0.9341, 0.8202, 0.8849], ["O", 0.3329, 0.6691, 0.6179], ["O", 0.5456, 0.2324, 0.844], ["Ge", 0.2452, 0.2915, 0.7978], ["O", 0.1269, 0.7172, 0.6984], ["O", 0.3787, 0.2432, 0.8031], ["O", 0.9932, 0.4623, 0.9647], ["O", 0.1442, 0.3264, 0.6168], ["O", 0.9988, 0.8216, 0.6652], ["O", 0.2585, 0.7076, 0.782], ["O", 0.3587, 0.8341, 0.6626], ["Si", 0.4793, 0.5016, 0.9068], ["O", 0.5101, 0.0207, 0.6188], ["O", 0.7183, 0.2563, 0.7232], ["Si", 0.5825, 0.6272, 0.7422], ["Si", 0.4746, 0.3602, 0.7002], ["O", 0.2434, 0.7208, 0.9088], ["Ge", 0.5902, 0.655, 0.64], ["Si", 0.0734, 0.9191, 0.9438], ["O", 0.6666, 0.814, 0.619], ["Si", 0.9799, 0.2869, 0.8865], ["O", 0.9998, 0.4315, 0.7131], ["O", 0.8667, 0.4767, 0.7562], ["O", 0.292, 0.1455, 0.8587], ["O", 0.0147, 0.7569, 0.7755], ["O", 0.2059, 0.9425, 0.8142], ["O", 0.361, 0.1747, 0.9659], ["Ge", 0.6728, 0.5182, 0.9523], ["O", 0.6165, 0.3629, 0.6858], ["O", 0.5546, 0.8845, 0.865], ["O", 0.181, 0.4752, 0.9258], ["O", 0.3804, 0.3431, 0.6712], ["Ge", 0.7865, 0.935, 0.7191], ["O", 0.9844, 0.2816, 0.6634], ["O", 0.6718, 0.3604, 0.6225], ["O", 0.3402, 0.6813, 0.9616], ["Ge", 0.7183, 0.4581, 0.6556], ["O", 0.935, 0.2634, 0.755], ["O", 0.1466, 0.8359, 0.6181], ["O", 0.1483, 0.8477, 0.9637]]}, "definitions": "The barrier for holes is the channel's valence edge less the insulator's, and that for electrons is the insulator's conduction edge less the channel's. By our own rule, the glass's valence edge passes over one filled level for every 20 anions, which in oxides usually puts it 0.2 to 0.7 eV under the highest, and with nitrogen can put it further. Its conduction edge passes over up to as many empty levels that are spread over fewer than ten atoms.", "run_times": ["r²SCAN and HSE06 on the channel's crystal (8 atoms): 8 s on 16 vCPUs (Intel Xeon).", "melt, quench and vibrations of the glass with PET-MAD, 6 runs (114 atoms): 1,034 to 2,218 s each on 4 vCPUs (AMD EPYC, Intel Xeon).", "r²SCAN relaxation of the glass in the DFT code, 6 runs (114 atoms): 96 to 491 s each on 16 vCPUs (AMD EPYC).", "levels of the glass in the DFT code, once with HSE06 and twice with dielectric-dependent PBE0, 6 runs (114 atoms): 272 to 315 s each on 16 vCPUs (AMD EPYC).", "melt and quench of the insulator on the channel with PET-MAD, 10 runs (288 atoms): 1,221 to 1,894 s each on 16 vCPUs (AMD EPYC, Intel Xeon).", "r²SCAN relaxation of the stack in the DFT code, 10 runs (384 atoms): 221 to 1,138 s each on 16 vCPUs (AMD EPYC, Intel Xeon)."]}